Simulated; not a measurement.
{"series": "Ions by the loss of OMe from SnClₙ(OMe), in the gas", "what_changes": "the number of Cl ligands, n", "about": "These values are gathered from the members' own records, and the series may have further members that aren't given here. A pair of members is compared in the methods that have both. The methods disagree on it if two put it in opposite orders, each by more than any stated margin, and it's otherwise too close to tell if one is within that margin. Signs are counted likewise. A percentage is null where the mean size is within the margin. Agreement between methods doesn't show that they're right.", "quantities": [{"quantity": "the threshold at 0 K of dissociative attachment, with the electron on what is lost, in eV", "methods_and_checks": ["A threshold is the least energy that an electron has to bring for the parts at rest, with no barrier or resonance calculated, and a negative one means that the step gives out energy. Single points in PySCF, in a triple-zeta basis with diffuse functions (quadruple zeta for CCSD(T)), on ωB97X-D3(BJ) structures, with a shared spin–orbit shift and, unless the value is vertical, zero-point energy. A member may never have been made. Each ion has the lowest form that any start reached. Other isomers weren't searched for, and may lie lower. Thresholds of attachment aren't checked against measurements."], "members": [{"member": "e⁻ + Sn(OMe) → Sn + OCH3⁻", "note": "One determinant may give only part of the spin–orbit lowering of the free Sn, so thresholds that produce it may be too high.", "ωB97M-V": 1.62, "PBE0-D3(BJ)": 1.62, "r²SCAN-D4": 1.66, "B2GP-PLYP-D3(BJ)": 1.69, "CCSD(T)": 1.64}, {"member": "e⁻ + SnCl(OMe) → SnCl + OCH3⁻", "ωB97M-V": 1.92, "PBE0-D3(BJ)": 1.89, "r²SCAN-D4": 1.92, "B2GP-PLYP-D3(BJ)": 2.0, "CCSD(T)": 1.99}, {"member": "e⁻ + SnCl2(OMe) → SnCl2 + OCH3⁻", "ωB97M-V": -0.2, "PBE0-D3(BJ)": -0.15, "r²SCAN-D4": -0.07, "B2GP-PLYP-D3(BJ)": -0.22, "CCSD(T)": -0.19}, {"member": "e⁻ + SnCl3(OMe) → SnCl3 + OCH3⁻", "ωB97M-V": 1.55, "PBE0-D3(BJ)": 1.44, "r²SCAN-D4": 1.39, "B2GP-PLYP-D3(BJ)": 1.57, "CCSD(T)": 1.68}], "agreement": {"margin": 0.05, "all methods": {"on_each_member's_sign": {"agree": 4, "disagree": 0}, "on_each_pair's_order": {"agree": 5, "disagree": 0, "too_close_to_tell": 1}}, "PBE0-D3(BJ) against ωB97M-V": {"on_each_member's_sign": {"agree": 4, "disagree": 0}, "on_each_pair's_order": {"agree": 6, "disagree": 0}, "mean_difference": -0.0225, "mean_absolute_difference_as_percent_of_the_mean_size": 3.6, "mean_absolute_difference_in_changes_between_members_as_percent_of_their_mean_size": 7.9}, "r²SCAN-D4 against ωB97M-V": {"on_each_member's_sign": {"agree": 4, "disagree": 0}, "on_each_pair's_order": {"agree": 6, "disagree": 0}, "mean_difference": 0.0025, "mean_absolute_difference_as_percent_of_the_mean_size": 6.2, "mean_absolute_difference_in_changes_between_members_as_percent_of_their_mean_size": 14.2}, "B2GP-PLYP-D3(BJ) against ωB97M-V": {"on_each_member's_sign": {"agree": 4, "disagree": 0}, "on_each_pair's_order": {"agree": 6, "disagree": 0}, "mean_difference": 0.0375, "mean_absolute_difference_as_percent_of_the_mean_size": 3.6, "mean_absolute_difference_in_changes_between_members_as_percent_of_their_mean_size": 5.4}, "CCSD(T) against ωB97M-V": {"on_each_member's_sign": {"agree": 4, "disagree": 0}, "on_each_pair's_order": {"agree": 5, "disagree": 0, "too_close_to_tell": 1}, "mean_difference": 0.0575, "mean_absolute_difference_as_percent_of_the_mean_size": 4.3, "mean_absolute_difference_in_changes_between_members_as_percent_of_their_mean_size": 6.4}}}, {"quantity": "the threshold at 0 K of dissociative ionisation, in eV", "methods_and_checks": ["A threshold is the least energy that an electron has to bring for the parts at rest, with no barrier or resonance calculated, and a negative one means that the step gives out energy. Single points in PySCF, in a triple-zeta basis with diffuse functions (quadruple zeta for CCSD(T)), on ωB97X-D3(BJ) structures, with a shared spin–orbit shift and, unless the value is vertical, zero-point energy. A member may never have been made. Each ion has the lowest form that any start reached. Other isomers weren't searched for, and may lie lower. The check that follows covers only the members that are marked as within it. On 16 measured thresholds of dissociative ionisation (of halomethanes, three hydrides and three carbonyls), ωB97M-V is off by a mean of 0.25 eV (2.1%), which passes the limit of 3% that was set beforehand, as do its trends."], "members": [{"member": "e⁻ + Sn(OMe) → Sn⁺ + OCH3 + 2 e⁻", "ωB97M-V": 10.12, "PBE0-D3(BJ)": 10.15, "r²SCAN-D4": 10.3, "B2GP-PLYP-D3(BJ)": 10.26, "CCSD(T)": 10.31}, {"member": "e⁻ + SnCl(OMe) → SnCl⁺ + OCH3 + 2 e⁻", "ωB97M-V": 10.54, "PBE0-D3(BJ)": 10.46, "r²SCAN-D4": 10.54, "B2GP-PLYP-D3(BJ)": 10.63, "CCSD(T)": 10.69}, {"member": "e⁻ + SnCl2(OMe) → SnCl2⁺ + OCH3 + 2 e⁻", "ωB97M-V": 11.2, "PBE0-D3(BJ)": 11.07, "r²SCAN-D4": 11.14, "B2GP-PLYP-D3(BJ)": 11.25, "CCSD(T)": 11.35}, {"member": "e⁻ + SnCl3(OMe) → SnCl3⁺ + OCH3 + 2 e⁻", "ωB97M-V": 11.68, "PBE0-D3(BJ)": 11.52, "r²SCAN-D4": 11.56, "B2GP-PLYP-D3(BJ)": 11.75, "CCSD(T)": 11.86}], "agreement": {"margin": 0.05, "all methods": {"on_each_member's_sign": {"agree": 4, "disagree": 0}, "on_each_pair's_order": {"agree": 6, "disagree": 0}}, "PBE0-D3(BJ) against ωB97M-V": {"on_each_member's_sign": {"agree": 4, "disagree": 0}, "on_each_pair's_order": {"agree": 6, "disagree": 0}, "mean_difference": -0.085, "mean_absolute_difference_as_percent_of_the_mean_size": 0.9, "mean_absolute_difference_in_changes_between_members_as_percent_of_their_mean_size": 11.6}, "r²SCAN-D4 against ωB97M-V": {"on_each_member's_sign": {"agree": 4, "disagree": 0}, "on_each_pair's_order": {"agree": 6, "disagree": 0}, "mean_difference": 0.0, "mean_absolute_difference_as_percent_of_the_mean_size": 0.8, "mean_absolute_difference_in_changes_between_members_as_percent_of_their_mean_size": 18.0}, "B2GP-PLYP-D3(BJ) against ωB97M-V": {"on_each_member's_sign": {"agree": 4, "disagree": 0}, "on_each_pair's_order": {"agree": 6, "disagree": 0}, "mean_difference": 0.0875, "mean_absolute_difference_as_percent_of_the_mean_size": 0.8, "mean_absolute_difference_in_changes_between_members_as_percent_of_their_mean_size": 5.4}, "CCSD(T) against ωB97M-V": {"on_each_member's_sign": {"agree": 4, "disagree": 0}, "on_each_pair's_order": {"agree": 6, "disagree": 0}, "mean_difference": 0.168, "mean_absolute_difference_as_percent_of_the_mean_size": 1.5, "mean_absolute_difference_in_changes_between_members_as_percent_of_their_mean_size": 2.8}}}, {"quantity": "the threshold at 0 K of dissociative attachment, with the electron on what remains, in eV", "methods_and_checks": ["A threshold is the least energy that an electron has to bring for the parts at rest, with no barrier or resonance calculated, and a negative one means that the step gives out energy. Single points in PySCF, in a triple-zeta basis with diffuse functions (quadruple zeta for CCSD(T)), on ωB97X-D3(BJ) structures, with a shared spin–orbit shift and, unless the value is vertical, zero-point energy. A member may never have been made. Each ion has the lowest form that any start reached. Other isomers weren't searched for, and may lie lower. Thresholds of attachment aren't checked against measurements."], "members": [{"member": "e⁻ + Sn(OMe) → Sn⁻ + OCH3", "ωB97M-V": 1.97, "PBE0-D3(BJ)": 1.74, "r²SCAN-D4": 1.69, "B2GP-PLYP-D3(BJ)": 2.07, "CCSD(T)": 1.94}, {"member": "e⁻ + SnCl(OMe) → SnCl⁻ + OCH3", "ωB97M-V": 2.08, "PBE0-D3(BJ)": 1.89, "r²SCAN-D4": 1.86, "B2GP-PLYP-D3(BJ)": 2.2, "CCSD(T)": 2.17}, {"member": "e⁻ + SnCl2(OMe) → SnCl2⁻ + OCH3", "ωB97M-V": -0.34, "PBE0-D3(BJ)": -0.39, "r²SCAN-D4": -0.33, "B2GP-PLYP-D3(BJ)": -0.28, "CCSD(T)": -0.23}, {"member": "e⁻ + SnCl3(OMe) → SnCl3⁻ + OCH3", "ωB97M-V": -1.08, "PBE0-D3(BJ)": -1.17, "r²SCAN-D4": -1.19, "B2GP-PLYP-D3(BJ)": -1.06, "CCSD(T)": -0.91}], "agreement": {"margin": 0.05, "all methods": {"on_each_member's_sign": {"agree": 4, "disagree": 0}, "on_each_pair's_order": {"agree": 6, "disagree": 0}}, "PBE0-D3(BJ) against ωB97M-V": {"on_each_member's_sign": {"agree": 4, "disagree": 0}, "on_each_pair's_order": {"agree": 6, "disagree": 0}, "mean_difference": -0.14, "mean_absolute_difference_as_percent_of_the_mean_size": 10.2, "mean_absolute_difference_in_changes_between_members_as_percent_of_their_mean_size": 5.4}, "r²SCAN-D4 against ωB97M-V": {"on_each_member's_sign": {"agree": 4, "disagree": 0}, "on_each_pair's_order": {"agree": 6, "disagree": 0}, "mean_difference": -0.15, "mean_absolute_difference_as_percent_of_the_mean_size": 11.3, "mean_absolute_difference_in_changes_between_members_as_percent_of_their_mean_size": 8.3}, "B2GP-PLYP-D3(BJ) against ωB97M-V": {"on_each_member's_sign": {"agree": 4, "disagree": 0}, "on_each_pair's_order": {"agree": 6, "disagree": 0}, "mean_difference": 0.075, "mean_absolute_difference_as_percent_of_the_mean_size": 5.5, "mean_absolute_difference_in_changes_between_members_as_percent_of_their_mean_size": 2.9}, "CCSD(T) against ωB97M-V": {"on_each_member's_sign": {"agree": 4, "disagree": 0}, "on_each_pair's_order": {"agree": 6, "disagree": 0}, "mean_difference": 0.085, "mean_absolute_difference_as_percent_of_the_mean_size": 7.3, "mean_absolute_difference_in_changes_between_members_as_percent_of_their_mean_size": 5.3}}}]}